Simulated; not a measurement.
{"material": "amorphous Y₂O₃ on InAs", "family": "amorphous insulators on silicon, germanium and other cubic channels", "design": {"channel": "InAs", "host": "Y", "guest": "Y", "share": 0.3, "nitrogen": 0}, "what": "one periodic stack of amorphous Y₂O₃ and InAs(001), with two interfaces", "formula": "In48Y58As40O99", "method": "A stack is periodic, with two abrupt interfaces on InAs(001), and has no native oxide, interlayer, hydrogen or fixed charge. Both of the channel's faces end in In. The insulator has just enough extra anions to take the electrons of the faces' cut bonds. The insulator was melted and quenched between the faces by the learned potential PET-MAD, with every mass set to 25 u, under restraints that keep the channel whole, its back bonds free of anions, the anions apart and the film unpolarised. Then r²SCAN relaxed it for up to about eight steps at one k-point, with the channel's inner planes held, and lined up the two sides by the potentials at their atoms. The insulator's edges are medians over 6 cells of the glass alone, which PET-MAD quenched and r²SCAN relaxed. They are from PBE0 with 1/ε∞ of exact exchange, in one snapshot of PET-MAD's zero-point and 300 K vibrations. The channel's edges are HSE06's at r²SCAN's lattice, with the valence edge raised as spin–orbit coupling raises r²SCAN's. The code is our DFT code, but for the channel's lattice and spin–orbit shift and the glass's ε∞, which are VASP's.", "check_against_measurements": {"summary": "This method failed its check, against internal photoemission from one group on 12 channels and photoemission from seven groups on silicon. Between channels, a change in the insulator's conduction edge over the channel's valence edge was 0.68 eV off (root mean square), where 0.5 was allowed and predicting no change gives 0.70. A change of insulator was 0.69 eV off for electrons, against 0.64, and 0.87 for holes, against 0.92. Without silica, both were about twice as far off as predicting no change. Against internal photoemission, the conduction edges of insulators other than silica lay 0.5 eV too low on silicon, on average, and 0.5 eV too high on germanium. Barriers for holes were 0.7 eV too high on average, and Al₂O₃'s and HfO₂'s on silicon 0.9 to 2.3 eV too high. Nine of the alloy channels weren't compared, SiGe among them. The channel's gap, which the barrier for electrons subtracts, is unchecked, as are the density, the permittivity and the bonds.", "properties": {}}, "caveats": ["The potential feels no long-range field, and it sets where the ions near the interface end up, and so the interface's dipole. Melting eight pairs again in r²SCAN moved their mean barriers by up to 0.7 eV, and the standard errors leave that out.", "A stack has a gap if r²SCAN gives it over 0.3 eV at its one k-point. The others are averaged in, and the mean is unsound if they are the majority.", "By our own rule, a cell is partly crystallised if its cations' strongest Bragg peak is over half a perfect crystal's. Glassy ones have 0.15 to 0.4 of it, and some lie between.", "The hybrid's gaps of these glasses can miss those of real films by about 2 eV either way. Silica's is 9.9 eV against a measured 8.9 (Afanas'ev and Stesmans, 2000)."], "this_stack": {"electron_barrier_ev": 2.92, "hole_barrier_ev": 2.308, "r2scan_gap_at_one_k_point_ev": 1.27}, "mean_of_all_stacks": {"electron_barrier_ev": 2.838, "hole_barrier_ev": 2.389, "percent_with_a_gap": 100.0}, "partly_crystallised": false, "strongest_bragg_peak_of_the_cations": 0.232, "mean_atom_of_the_channel_faces": {"bonds_to_insulator_anions": 2.625, "bonds_to_insulator_cations": 0.0, "bonds_along_the_face": 0.0, "share_with_under_four_bonds": 0.0}, "largest_force_left_ev_angstrom": 0.097, "quench_ps": 13.8, "structure_from_learned_potential": {"lattice_angstrom": [[12.219, 0.0, 0.0], [0.0, 12.219, 0.0], [0.0, 0.0, 32.706]], "sites_fractional": [["In", 0.0024, 0.9906, 0.462], ["In", 0.2517, 0.2788, 0.4614], ["In", 0.0134, 0.4749, 0.4752], ["In", 0.2487, 0.7296, 0.4855], ["In", 0.4823, 0.9941, 0.462], ["In", 0.7693, 0.2825, 0.466], ["In", 0.4883, 0.4984, 0.4635], ["In", 0.7853, 0.796, 0.4719], ["As", 0.1157, 0.3802, 0.4136], ["As", 0.3626, 0.1281, 0.4175], ["As", 0.1372, 0.8614, 0.4242], ["As", 0.3659, 0.6352, 0.4232], ["As", 0.626, 0.3811, 0.4193], ["As", 0.8766, 0.132, 0.4225], ["As", 0.6291, 0.8766, 0.423], ["As", 0.8807, 0.6277, 0.4298], ["In", 0.9961, 0.2456, 0.3709], ["In", 0.2435, 0.994, 0.3732], ["In", 0.0004, 0.7479, 0.3764], ["In", 0.2532, 0.5063, 0.3726], ["In", 0.4994, 0.2484, 0.3734], ["In", 0.7506, 0.0035, 0.3741], ["In", 0.5007, 0.7506, 0.3746], ["In", 0.7569, 0.5111, 0.3754], ["As", 0.125, 0.125, 0.3269], ["As", 0.375, 0.375, 0.3269], ["As", 0.125, 0.625, 0.3269], ["As", 0.375, 0.875, 0.3269], ["As", 0.625, 0.125, 0.3269], ["As", 0.875, 0.375, 0.3269], ["As", 0.625, 0.625, 0.3269], ["As", 0.875, 0.875, 0.3269], ["In", 0.0, 0.0, 0.2802], ["In", 0.25, 0.25, 0.2802], ["In", 0.0, 0.5, 0.2802], ["In", 0.25, 0.75, 0.2802], ["In", 0.5, 0.0, 0.2802], ["In", 0.75, 0.25, 0.2802], ["In", 0.5, 0.5, 0.2802], ["In", 0.75, 0.75, 0.2802], ["As", 0.125, 0.375, 0.2335], ["As", 0.375, 0.125, 0.2335], ["As", 0.125, 0.875, 0.2335], ["As", 0.375, 0.625, 0.2335], ["As", 0.625, 0.375, 0.2335], ["As", 0.875, 0.125, 0.2335], ["As", 0.625, 0.875, 0.2335], ["As", 0.875, 0.625, 0.2335], ["In", 0.0, 0.25, 0.1868], ["In", 0.25, 0.0, 0.1868], ["In", 0.0, 0.75, 0.1868], ["In", 0.25, 0.5, 0.1868], ["In", 0.5, 0.25, 0.1868], ["In", 0.75, 0.0, 0.1868], ["In", 0.5, 0.75, 0.1868], ["In", 0.75, 0.5, 0.1868], ["As", 0.125, 0.125, 0.1401], ["As", 0.375, 0.375, 0.1401], ["As", 0.125, 0.625, 0.1401], ["As", 0.375, 0.875, 0.1401], ["As", 0.625, 0.125, 0.1401], ["As", 0.875, 0.375, 0.1401], ["As", 0.625, 0.625, 0.1401], ["As", 0.875, 0.875, 0.1401], ["In", 0.0037, 0.9994, 0.0917], ["In", 0.2482, 0.2557, 0.0924], ["In", 0.9991, 0.5001, 0.0925], ["In", 0.2507, 0.7534, 0.0898], ["In", 0.4973, 0.9997, 0.0932], ["In", 0.7446, 0.2593, 0.0937], ["In", 0.5048, 0.4933, 0.0918], ["In", 0.7483, 0.7503, 0.0928], ["As", 0.1131, 0.3699, 0.0436], ["As", 0.3872, 0.1376, 0.0448], ["As", 0.1303, 0.8877, 0.0382], ["As", 0.3785, 0.6191, 0.0425], ["As", 0.6499, 0.3974, 0.042], ["As", 0.875, 0.1362, 0.0476], ["As", 0.6121, 0.8652, 0.0457], ["As", 0.8954, 0.6489, 0.0466], ["In", 0.9804, 0.2507, 0.9903], ["In", 0.232, 0.0538, 0.9969], ["In", 0.9888, 0.7806, 0.9851], ["In", 0.2277, 0.5113, 0.0007], ["In", 0.5526, 0.2366, 0.0035], ["In", 0.754, 0.9933, 0.0108], ["In", 0.5011, 0.7365, 0.9895], ["In", 0.7934, 0.5736, 0.9838], ["O", 0.2438, 0.0869, 0.8124], ["Y", 0.4419, 0.2456, 0.529], ["O", 0.7116, 0.2837, 0.7611], ["O", 0.877, 0.1669, 0.6817], ["Y", 0.8641, 0.3173, 0.7255], ["Y", 0.8426, 0.9118, 0.8345], ["O", 0.9365, 0.3782, 0.6169], ["O", 0.3169, 0.9287, 0.5844], ["O", 0.2808, 0.5922, 0.7263], ["Y", 0.033, 0.6816, 0.5552], ["O", 0.9184, 0.5115, 0.8664], ["Y", 0.2464, 0.7707, 0.9478], ["O", 0.7665, 0.4336, 0.6849], ["O", 0.4948, 0.158, 0.5841], ["O", 0.5316, 0.3126, 0.9481], ["Y", 0.6684, 0.5492, 0.7263], ["O", 0.7457, 0.4591, 0.9406], ["Y", 0.1777, 0.2979, 0.9203], ["Y", 0.0983, 0.4553, 0.6356], ["Y", 0.9675, 0.0511, 0.7227], ["O", 0.378, 0.3922, 0.5711], ["Y", 0.5176, 0.4888, 0.8146], ["O", 0.8695, 0.6847, 0.7538], ["O", 0.1041, 0.1456, 0.9685], ["Y", 0.5463, 0.7594, 0.7838], ["O", 0.3286, 0.4751, 0.8183], ["Y", 0.7953, 0.2323, 0.8151], ["O", 0.9043, 0.4497, 0.7714], ["O", 0.7532, 0.759, 0.8597], ["O", 0.35, 0.6583, 0.538], ["Y", 0.8601, 0.3542, 0.9039], ["Y", 0.1185, 0.8268, 0.8647], ["Y", 0.7288, 0.824, 0.5937], ["O", 0.1665, 0.8079, 0.5356], ["O", 0.934, 0.1728, 0.7698], ["O", 0.0356, 0.3884, 0.7004], ["Y", 0.0395, 0.4316, 0.8205], ["Y", 0.8269, 0.5432, 0.6303], ["O", 0.9659, 0.7601, 0.8345], ["O", 0.9204, 0.9202, 0.7676], ["O", 0.5766, 0.8632, 0.9194], ["O", 0.9431, 0.815, 0.5887], ["O", 0.3861, 0.8402, 0.6539], ["O", 0.2791, 0.4364, 0.9461], ["Y", 0.2984, 0.0713, 0.8788], ["Y", 0.4876, 0.9961, 0.9508], ["O", 0.6585, 0.596, 0.7951], ["O", 0.6929, 0.4553, 0.5883], ["O", 0.1559, 0.808, 0.6399], ["Y", 0.0378, 0.7851, 0.7735], ["O", 0.5259, 0.4555, 0.7445], ["Y", 0.1789, 0.2871, 0.7197], ["O", 0.8917, 0.9063, 0.4994], ["O", 0.5745, 0.9184, 0.5599], ["O", 0.2824, 0.1677, 0.5196], ["O", 0.7873, 0.7167, 0.6459], ["O", 0.34, 0.104, 0.6463], ["O", 0.199, 0.8129, 0.8029], ["Y", 0.2771, 0.639, 0.7898], ["Y", 0.4601, 0.9888, 0.6178], ["O", 0.8239, 0.9596, 0.9011], ["O", 0.5635, 0.7039, 0.5941], ["Y", 0.0059, 0.2023, 0.6345], ["O", 0.8783, 0.1802, 0.9341], ["Y", 0.2592, 0.7595, 0.6987], ["Y", 0.3225, 0.9484, 0.7741], ["O", 0.0813, 0.8669, 0.9334], ["Y", 0.2537, 0.9689, 0.5273], ["O", 0.1551, 0.5762, 0.5864], ["O", 0.0111, 0.3786, 0.944], ["O", 0.0849, 0.045, 0.5153], ["O", 0.9478, 0.1834, 0.5658], ["Y", 0.3393, 0.2738, 0.6249], ["O", 0.6415, 0.6568, 0.963], ["O", 0.7443, 0.0735, 0.836], ["Y", 0.5699, 0.4865, 0.9434], ["O", 0.215, 0.9315, 0.7193], ["O", 0.1195, 0.5983, 0.4998], ["Y", 0.2847, 0.7472, 0.5995], ["Y", 0.5767, 0.0206, 0.8177], ["Y", 0.7245, 0.1063, 0.9075], ["O", 0.7109, 0.7373, 0.5258], ["Y", 0.6484, 0.0904, 0.5546], ["O", 0.3301, 0.256, 0.8761], ["O", 0.2923, 0.8812, 0.8899], ["O", 0.9491, 0.2805, 0.8473], ["O", 0.5036, 0.302, 0.8145], ["Y", 0.7788, 0.8302, 0.7323], ["O", 0.4606, 0.891, 0.823], ["O", 0.0953, 0.5887, 0.7858], ["O", 0.6371, 0.0906, 0.9717], ["O", 0.3842, 0.874, 0.4937], ["O", 0.5698, 0.5637, 0.6682], ["O", 0.4766, 0.0834, 0.7701], ["O", 0.9858, 0.5912, 0.6569], ["Y", 0.8306, 0.6306, 0.8235], ["Y", 0.9559, 0.9836, 0.5639], ["O", 0.7265, 0.2053, 0.608], ["O", 0.147, 0.4369, 0.8774], ["O", 0.3295, 0.0801, 0.9447], ["O", 0.7867, 0.9955, 0.5886], ["Y", 0.5401, 0.7446, 0.6625], ["O", 0.5239, 0.0862, 0.885], ["O", 0.1315, 0.142, 0.8873], ["O", 0.8578, 0.4113, 0.5006], ["Y", 0.1149, 0.2139, 0.5448], ["O", 0.7111, 0.2717, 0.8764], ["Y", 0.3164, 0.294, 0.8079], ["O", 0.7149, 0.2356, 0.5219], ["Y", 0.3144, 0.5266, 0.8881], ["O", 0.1544, 0.2868, 0.6037], ["Y", 0.6461, 0.3237, 0.6484], ["O", 0.37, 0.6169, 0.6384], ["O", 0.0738, 0.7306, 0.7126], ["O", 0.5026, 0.4635, 0.8834], ["O", 0.8692, 0.9308, 0.6842], ["O", 0.3723, 0.3844, 0.4864], ["O", 0.1333, 0.3642, 0.5098], ["O", 0.1809, 0.6657, 0.8893], ["O", 0.3884, 0.8598, 0.9747], ["O", 0.5358, 0.1146, 0.5001], ["O", 0.396, 0.6624, 0.9275], ["O", 0.8997, 0.6709, 0.9428], ["Y", 0.5341, 0.244, 0.7458], ["Y", 0.8268, 0.3122, 0.5671], ["Y", 0.52, 0.7573, 0.532], ["Y", 0.204, 0.9963, 0.6542], ["O", 0.6823, 0.8878, 0.7859], ["O", 0.6272, 0.7313, 0.7229], ["Y", 0.002, 0.5598, 0.7285], ["O", 0.3524, 0.2995, 0.74], ["O", 0.5613, 0.5664, 0.5149], ["O", 0.0737, 0.0456, 0.6099], ["Y", 0.5121, 0.2732, 0.8829], ["Y", 0.3945, 0.4805, 0.6962], ["Y", 0.7393, 0.0643, 0.6549], ["Y", 0.7506, 0.7979, 0.9244], ["Y", 0.9743, 0.777, 0.6553], ["O", 0.8486, 0.8843, 0.9769], ["O", 0.4406, 0.661, 0.8296], ["Y", 0.7382, 0.5531, 0.5295], ["O", 0.8812, 0.5877, 0.5653], ["O", 0.4773, 0.3743, 0.646], ["O", 0.012, 0.9848, 0.8529], ["Y", 0.9972, 0.0345, 0.9201], ["O", 0.1323, 0.639, 0.9724], ["O", 0.1414, 0.2985, 0.7886], ["O", 0.3874, 0.7823, 0.7507], ["Y", 0.4468, 0.7887, 0.8798], ["Y", 0.2554, 0.4933, 0.5378], ["O", 0.6212, 0.1829, 0.6861], ["Y", 0.0442, 0.5623, 0.9164], ["O", 0.6225, 0.9161, 0.6459], ["Y", 0.0675, 0.1461, 0.8233], ["Y", 0.499, 0.5271, 0.6032], ["O", 0.251, 0.3859, 0.6684], ["O", 0.1079, 0.138, 0.6898]]}, "structure_after_r2scan": {"lattice_angstrom": [[12.219, 0.0, 0.0], [0.0, 12.219, 0.0], [0.0, 0.0, 32.706]], "sites_fractional": [["In", 0.0016, 0.9841, 0.465], ["In", 0.2503, 0.2761, 0.4624], ["In", 0.0137, 0.4695, 0.4773], ["In", 0.2496, 0.7236, 0.4875], ["In", 0.4797, 0.9867, 0.4637], ["In", 0.7698, 0.2761, 0.4677], ["In", 0.489, 0.4926, 0.4662], ["In", 0.7844, 0.7895, 0.4745], ["As", 0.1155, 0.3795, 0.4144], ["As", 0.363, 0.1245, 0.419], ["As", 0.1381, 0.8591, 0.4256], ["As", 0.368, 0.6315, 0.4251], ["As", 0.6263, 0.3766, 0.421], ["As", 0.8799, 0.1286, 0.424], ["As", 0.6304, 0.8739, 0.4245], ["As", 0.8814, 0.6246, 0.4313], ["In", 0.9962, 0.2449, 0.3717], ["In", 0.2421, 0.9931, 0.374], ["In", 0.9999, 0.7472, 0.3775], ["In", 0.2534, 0.5058, 0.3736], ["In", 0.4983, 0.2464, 0.3744], ["In", 0.7504, 0.0027, 0.3752], ["In", 0.5008, 0.7498, 0.3757], ["In", 0.7558, 0.5094, 0.3769], ["As", 0.125, 0.125, 0.3269], ["As", 0.375, 0.375, 0.3269], ["As", 0.125, 0.625, 0.3269], ["As", 0.375, 0.875, 0.3269], ["As", 0.625, 0.125, 0.3269], ["As", 0.875, 0.375, 0.3269], ["As", 0.625, 0.625, 0.3269], ["As", 0.875, 0.875, 0.3269], ["In", 0.0, 0.0, 0.2802], ["In", 0.25, 0.25, 0.2802], ["In", 0.0, 0.5, 0.2802], ["In", 0.25, 0.75, 0.2802], ["In", 0.5, 0.0, 0.2802], ["In", 0.75, 0.25, 0.2802], ["In", 0.5, 0.5, 0.2802], ["In", 0.75, 0.75, 0.2802], ["As", 0.125, 0.375, 0.2335], ["As", 0.375, 0.125, 0.2335], ["As", 0.125, 0.875, 0.2335], ["As", 0.375, 0.625, 0.2335], ["As", 0.625, 0.375, 0.2335], ["As", 0.875, 0.125, 0.2335], ["As", 0.625, 0.875, 0.2335], ["As", 0.875, 0.625, 0.2335], ["In", 0.0, 0.25, 0.1868], ["In", 0.25, 0.0, 0.1868], ["In", 0.0, 0.75, 0.1868], ["In", 0.25, 0.5, 0.1868], ["In", 0.5, 0.25, 0.1868], ["In", 0.75, 0.0, 0.1868], ["In", 0.5, 0.75, 0.1868], ["In", 0.75, 0.5, 0.1868], ["As", 0.125, 0.125, 0.1401], ["As", 0.375, 0.375, 0.1401], ["As", 0.125, 0.625, 0.1401], ["As", 0.375, 0.875, 0.1401], ["As", 0.625, 0.125, 0.1401], ["As", 0.875, 0.375, 0.1401], ["As", 0.625, 0.625, 0.1401], ["As", 0.875, 0.875, 0.1401], ["In", 0.0045, 0.9977, 0.0915], ["In", 0.2496, 0.2543, 0.092], ["In", 0.0015, 0.4972, 0.0925], ["In", 0.2524, 0.7519, 0.0887], ["In", 0.498, 0.9977, 0.0924], ["In", 0.7459, 0.2572, 0.0936], ["In", 0.5043, 0.4933, 0.0907], ["In", 0.7485, 0.7487, 0.0923], ["As", 0.1104, 0.3629, 0.0439], ["As", 0.3867, 0.1348, 0.0446], ["As", 0.128, 0.8827, 0.0388], ["As", 0.3792, 0.6181, 0.0414], ["As", 0.6505, 0.3939, 0.0422], ["As", 0.8725, 0.13, 0.048], ["As", 0.6069, 0.857, 0.0457], ["As", 0.8945, 0.6431, 0.0474], ["In", 0.9771, 0.2404, 0.9899], ["In", 0.2312, 0.0453, 0.9974], ["In", 0.9875, 0.77, 0.9859], ["In", 0.2259, 0.5054, 0.0016], ["In", 0.5546, 0.2292, 0.0039], ["In", 0.7514, 0.9842, 0.0119], ["In", 0.4998, 0.7322, 0.9844], ["In", 0.7913, 0.5624, 0.9855], ["O", 0.2418, 0.0734, 0.8134], ["Y", 0.4386, 0.2388, 0.5302], ["O", 0.7094, 0.2694, 0.7624], ["O", 0.8749, 0.1545, 0.6833], ["Y", 0.8623, 0.3035, 0.7264], ["Y", 0.8395, 0.8987, 0.835], ["O", 0.9371, 0.3679, 0.6177], ["O", 0.3078, 0.9268, 0.588], ["O", 0.2763, 0.5778, 0.7274], ["Y", 0.0338, 0.6737, 0.5571], ["O", 0.916, 0.4989, 0.8673], ["Y", 0.243, 0.7617, 0.948], ["O", 0.7673, 0.4213, 0.6864], ["O", 0.4894, 0.1508, 0.586], ["O", 0.5298, 0.3047, 0.9488], ["Y", 0.6666, 0.537, 0.7267], ["O", 0.7467, 0.446, 0.9424], ["Y", 0.1758, 0.2864, 0.9207], ["Y", 0.0986, 0.4431, 0.636], ["Y", 0.9656, 0.0368, 0.7231], ["O", 0.3777, 0.3847, 0.5728], ["Y", 0.5138, 0.4762, 0.8147], ["O", 0.8655, 0.6705, 0.755], ["O", 0.1028, 0.1372, 0.9694], ["Y", 0.5431, 0.7461, 0.7843], ["O", 0.3252, 0.463, 0.8195], ["Y", 0.7941, 0.218, 0.8157], ["O", 0.903, 0.4349, 0.7725], ["O", 0.7494, 0.7469, 0.861], ["O", 0.3509, 0.6512, 0.5399], ["Y", 0.8583, 0.3423, 0.9041], ["Y", 0.1142, 0.814, 0.8651], ["Y", 0.7264, 0.8126, 0.5967], ["O", 0.1686, 0.7998, 0.5381], ["O", 0.9312, 0.1568, 0.7712], ["O", 0.034, 0.374, 0.701], ["Y", 0.0372, 0.419, 0.8211], ["Y", 0.8278, 0.5309, 0.6316], ["O", 0.9621, 0.7474, 0.8356], ["O", 0.9158, 0.9057, 0.7684], ["O", 0.5701, 0.8443, 0.9249], ["O", 0.9393, 0.8043, 0.5902], ["O", 0.3811, 0.8319, 0.6551], ["O", 0.2726, 0.429, 0.947], ["Y", 0.2943, 0.0595, 0.8792], ["Y", 0.4841, 0.989, 0.9514], ["O", 0.6551, 0.5838, 0.7963], ["O", 0.6948, 0.4441, 0.5898], ["O", 0.1542, 0.7928, 0.641], ["Y", 0.0332, 0.7714, 0.7741], ["O", 0.5235, 0.4444, 0.7452], ["Y", 0.1783, 0.2752, 0.7206], ["O", 0.8899, 0.9004, 0.5018], ["O", 0.569, 0.9086, 0.5631], ["O", 0.2792, 0.1626, 0.521], ["O", 0.7894, 0.705, 0.6491], ["O", 0.3382, 0.094, 0.6495], ["O", 0.1948, 0.7994, 0.804], ["Y", 0.2728, 0.626, 0.7904], ["Y", 0.4569, 0.9794, 0.6203], ["O", 0.8216, 0.9467, 0.9022], ["O", 0.5644, 0.6935, 0.5961], ["Y", 0.006, 0.1903, 0.637], ["O", 0.8767, 0.1682, 0.9351], ["Y", 0.2548, 0.7444, 0.6991], ["Y", 0.3181, 0.9338, 0.7747], ["O", 0.0784, 0.8565, 0.9344], ["Y", 0.2527, 0.9626, 0.5292], ["O", 0.1565, 0.5668, 0.5879], ["O", 0.0082, 0.3685, 0.9447], ["O", 0.0834, 0.0359, 0.519], ["O", 0.9488, 0.1712, 0.5694], ["Y", 0.3399, 0.261, 0.6255], ["O", 0.6424, 0.6444, 0.9638], ["O", 0.7414, 0.0601, 0.8373], ["Y", 0.5716, 0.4771, 0.9427], ["O", 0.2085, 0.9164, 0.7208], ["O", 0.1204, 0.5927, 0.5018], ["Y", 0.2836, 0.7394, 0.6004], ["Y", 0.5746, 0.0082, 0.8174], ["Y", 0.7226, 0.0944, 0.9078], ["O", 0.7096, 0.729, 0.5278], ["Y", 0.6442, 0.0804, 0.5564], ["O", 0.328, 0.2442, 0.8773], ["O", 0.2896, 0.8693, 0.8906], ["O", 0.9471, 0.2668, 0.8484], ["O", 0.5007, 0.2892, 0.8157], ["Y", 0.7747, 0.8161, 0.7317], ["O", 0.4589, 0.8791, 0.8238], ["O", 0.0912, 0.5761, 0.7869], ["O", 0.6353, 0.0822, 0.9727], ["O", 0.3847, 0.8666, 0.4967], ["O", 0.5719, 0.5504, 0.6684], ["O", 0.4739, 0.0708, 0.7706], ["O", 0.9867, 0.5785, 0.6579], ["Y", 0.8273, 0.6179, 0.8241], ["Y", 0.9516, 0.9748, 0.567], ["O", 0.7232, 0.1951, 0.6093], ["O", 0.1441, 0.4251, 0.8782], ["O", 0.3259, 0.0718, 0.9451], ["O", 0.7814, 0.9848, 0.5909], ["Y", 0.5338, 0.7315, 0.6637], ["O", 0.5234, 0.0726, 0.8868], ["O", 0.1287, 0.1303, 0.8878], ["O", 0.8572, 0.4039, 0.5027], ["Y", 0.1115, 0.2091, 0.5449], ["O", 0.709, 0.2594, 0.8772], ["Y", 0.3142, 0.2816, 0.8088], ["O", 0.7195, 0.2201, 0.523], ["Y", 0.3117, 0.515, 0.8886], ["O", 0.1546, 0.27, 0.605], ["Y", 0.6449, 0.3132, 0.6498], ["O", 0.372, 0.6099, 0.6413], ["O", 0.0704, 0.7168, 0.7138], ["O", 0.5001, 0.4517, 0.8837], ["O", 0.8642, 0.9191, 0.6854], ["O", 0.3699, 0.3804, 0.4885], ["O", 0.132, 0.3604, 0.5116], ["O", 0.179, 0.6542, 0.8906], ["O", 0.3799, 0.8554, 0.9762], ["O", 0.5313, 0.1053, 0.5029], ["O", 0.3957, 0.654, 0.9288], ["O", 0.8966, 0.6596, 0.9443], ["Y", 0.531, 0.2316, 0.7463], ["Y", 0.8258, 0.2997, 0.569], ["Y", 0.5205, 0.7485, 0.534], ["Y", 0.2025, 0.9827, 0.6558], ["O", 0.6785, 0.8747, 0.7862], ["O", 0.6223, 0.717, 0.7238], ["Y", 0.9993, 0.5458, 0.729], ["O", 0.3511, 0.2879, 0.7417], ["O", 0.5604, 0.5542, 0.5191], ["O", 0.0577, 0.0237, 0.6183], ["Y", 0.5103, 0.2615, 0.8835], ["Y", 0.3924, 0.4693, 0.6964], ["Y", 0.7372, 0.0524, 0.6561], ["Y", 0.7512, 0.7854, 0.9257], ["Y", 0.9726, 0.7661, 0.6563], ["O", 0.846, 0.8741, 0.9787], ["O", 0.4364, 0.6487, 0.8306], ["Y", 0.7395, 0.5434, 0.5312], ["O", 0.8816, 0.5798, 0.5671], ["O", 0.4762, 0.363, 0.6473], ["O", 0.0093, 0.9721, 0.8538], ["Y", 0.9953, 0.0235, 0.9203], ["O", 0.1279, 0.6319, 0.9738], ["O", 0.1392, 0.2861, 0.7897], ["O", 0.3828, 0.7679, 0.7517], ["Y", 0.4437, 0.7774, 0.8797], ["Y", 0.2571, 0.4868, 0.5388], ["O", 0.62, 0.172, 0.6873], ["Y", 0.0413, 0.5496, 0.9173], ["O", 0.6198, 0.9028, 0.6488], ["Y", 0.0648, 0.1335, 0.8235], ["Y", 0.5004, 0.5163, 0.6039], ["O", 0.2502, 0.3739, 0.6691], ["O", 0.1073, 0.1269, 0.6926]]}, "definitions": "The barrier for holes is the channel's valence edge less the insulator's, and that for electrons is the insulator's conduction edge less the channel's. By our own rule, the glass's valence edge passes over one filled level for every 20 anions, which in oxides usually puts it 0.2 to 0.7 eV under the highest, and with nitrogen can put it further. Its conduction edge passes over up to as many empty levels that are spread over fewer than ten atoms.", "run_times": ["r²SCAN and HSE06 on the channel's crystal in our DFT code (8 atoms): 52 s on 16 vCPUs (AMD EPYC).", "melt, quench and vibrations of the glass with PET-MAD, 6 runs (100 atoms): 794 to 1,457 s each on 4 vCPUs (AMD EPYC, Intel Xeon).", "r²SCAN relaxation of the glass in our DFT code, 6 runs (100 atoms): 71 to 793 s each on 16 vCPUs (AMD EPYC, Intel Xeon).", "levels of the glass in our DFT code, once with HSE06 and twice with dielectric-dependent PBE0, 6 runs (100 atoms): 268 to 374 s each on 16 vCPUs (AMD EPYC, Intel Xeon).", "melt and quench of the insulator on the channel with PET-MAD, 10 runs (245 atoms): 550 to 1,357 s each on 16 vCPUs (AMD EPYC, Intel Xeon).", "r²SCAN relaxation of the stack in our DFT code, 10 runs (245 atoms): 278 to 586 s each on 16 vCPUs (AMD EPYC, Intel Xeon)."]}